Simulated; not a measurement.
{"formula": "DyOF", "space_group": "R-3m", "property": "band gap under pressure", "method": {"name": "r²SCAN, from cells of slightly less and more volume with the shape and atoms relaxed, at 0 K", "program": "our DFT code", "known_error": "In our tests of r²SCAN on nine mostly stiff crystals without moments, the gap's dE/d ln V was on average 1.0 eV from the measured one and its dE/dP 7 meV per GPa, though a soft crystal's error per GPa can be many times that; none of those tests used our PAW files with 4f in the core."}, "notes": ["With 4f held in the core, the band edges are those of the other electrons, and the real crystal may have a 4f level between them.", "The remaining notes are on the crystal's structure and ground state.", "Dy is calculated as trivalent, with its 4f electrons held in the core, so their moment and levels are left out. Its PAW file is pslibrary's, regenerated with an added f projector that was set by agreement with VASP.", "The gap in r²SCAN is usually too narrow, but the 4f levels that are left out, above all Pr's and Tb's, can really lie inside a wide gap, and make the real one narrower still."], "values": {"gap_slope_with_pressure_meV_per_GPa": 11.1, "gap_slope_with_log_volume_eV": -1.7, "least_direct_gap_slope_with_log_volume_eV": -1.7, "hydrostatic_bulk_modulus_GPa": 154}, "structure": {"cell": {"a": 3.789, "c": 18.845}, "sites": [["Dy", "6c", 0, 0, 0.2417], ["O", "6c", 0, 0, 0.1213], ["F", "6c", 0, 0, 0.3696]], "relaxed_in": "r²SCAN", "starting_structure": "a calculated one from the Materials Project"}, "ground_state": {"method": "r²SCAN", "program": "our DFT code", "energy_above_hull_meV_per_atom": 0, "band_gap_eV": 5.54, "magnetic_order_without_4f_moments": "none"}, "notes_on_the_results": {"notes": ["With 2% less and more volume (steps of 0.02 in ln V), and the shape and atoms relaxed, the pressure changes by +3.23 and −2.93 GPa, which is a bulk modulus of 154 GPa. Each 1% of volume changes a by 0.31% and c by 0.39%.", "The r²SCAN gap changes by +34 meV when squeezed and by −35 meV when stretched, so dE/d ln V is −1.70 eV and dE/dP is 11.1 meV per GPa.", "The gap stays direct, so the least direct gap has nearly the same slope."]}, "run_times": {"this_property": ["Our DFT code, r²SCAN relaxation in a fixed cell, 5 runs (6 atoms, 500 k-points): from 11 s (3 steps) to 15 s (5 steps) on 4 vCPUs (AMD EPYC), summing to 65 s.", "Our DFT code, r²SCAN single point with band energies, 3 runs (6 atoms, 108 k-points, bands at 40 k-points): 6 s each on 4 vCPUs (AMD EPYC), summing to 18 s.", "Together these used 5.5 vCPU-minutes."]}}